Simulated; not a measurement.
{"title": "Diffusion of Li through TiC, by Ti vacancies", "series": ["Guests in TiC, on the Ti site", "Li in conducting carbides, on a metal's site"], "method": "Plane-wave PAW DFT in our DFT code, in a neutral periodic cell of the ideal crystal, of fixed size, at 0 K, with no zero-point energy or spin–orbit coupling. The learned potentials PET-MAD-S 1.6 and PET-OMat-S 1.0 proposed starting structures, and give none of the values. r²SCAN relaxed them with quicker settings: a 2×2×2 k-mesh, a smearing of 0.2 eV, coarser grids, larger cores for a host's late metals, and plane waves that fade out around 390 eV. r²SCAN's energies are single points at those structures, on a 6×6×6 mesh (interpolated from a coarser one) with that cutoff at 390 eV and a search for lower electronic and magnetic states, and are extrapolated from a smearing of 0.1 eV to none. PBEsol, RPBE and optB86b-vdW gave single points on the coarse mesh, with spin only where r²SCAN has moments and with those structures stretched to each one's own lattice, and take r²SCAN's correction for the mesh.", "search": "As the barrier was high, each potential led a search of its own. In the one that is kept, the potential found 111 forms and tried 395 paths between them. Over both, r²SCAN made 105 relaxations, screened the saddles that could matter by single points, and made 94 climbing-image elastic bands, from bent starts. No saddle's vibrations were calculated. The search allows one vacancy, within 5.6 Å of the guest, and at most one host atom on a wrong site, so it leaves out clusters of vacancies. This is diffusion through the perfect lattice, while in a real film grain boundaries are often much faster.", "definitions": "The migration barrier is the highest saddle of the lowest path found on which the guest can travel without end, over the defect's lowest form. The pair has to travel as a whole, so the vacancy must also get round the guest, or leave it and come back. A binding energy is positive where the two attract. The activation energies are the highest saddle over the lone guest on its site, with and without the cost of making the vacancy, and hold at low temperature while few guests are paired. But where a vacancy costs less than the binding energy, most guests on these sites are paired in equilibrium, so the one with equilibrium vacancies counts from the pair, and equals the migration barrier. Clusters aren't allowed for. A guest that prefers another sort of site has to pay that difference too. A removed host atom goes to a reservoir at either of two limits. Each is where the host meets that pure element (hexagonal close-packed Ti; diamond) or, if that comes first, where the other element's vacancies cost nothing. Each method has its own limits, which are named as in r²SCAN. These are outer bounds, which ignore antisites, the host's other compounds and any that the guest would form. A relaxation volume is by how much the defect would swell a free crystal, and directions are on the conventional cell's three axes.", "known_errors": "Against measurements, the main method's activation energies with equilibrium vacancies, taken at a pure element's chemical potential or midway between the two and not at these records' narrower limits, were 51% off on average (2.25 eV, and at worst 101% too high, for Mo in MoSi₂) for 10 cases in TiC, ZrC, NbC, NiAl, MoSi₂, TiSi₂, CoSi₂ and TiN, and 9 were too high. That misses our mark for the values. The other functionals erred alike. The cell's size and the search's limits explain a part. The rest, which wasn't tested, is probably that real samples are off stoichiometry, and diffuse by clusters of defects or along boundaries. So diffusion in a real film may be many decades faster. The barrier wasn't checked apart from the other terms. In tests, a final mesh 1.6 times as dense moved 9 barriers by 0.01 eV on average (0.4% of their size, and 0.03 eV at most), and 21 vacancies' formation energies by 0.03 eV on average (1.4% of their size, and 0.13 eV at most). Cells of twice the size moved 14 barriers by 0.09 eV on average (3.0% of their size, and 0.39 eV at most), and 12 vacancies' formation energies by 0.07 eV on average (2.3% of their size, and 0.29 eV at most). VASP in our DFT code's place moved 7 barriers by 0.01 eV on average (0.3% of their size, and 0.02 eV at most), and 4 vacancies' formation energies by 0.01 eV on average (0.3% of their size, and 0.02 eV at most). The search can miss a lower path or form. Of 53 routes that a test searched again, twice as hard and with other potentials, 4 ended with a saddle or a resting form over 0.1 eV lower, and 2 with one that much higher, by up to 23% of the barrier. Binding energies are less sure in proportion. The denser mesh moved 7 of them by 0.03 eV on average (9% of their size, and 0.06 eV at most), and the larger cells moved 10 by 0.04 eV (10%, and 0.14 eV at most).", "doubts": ["Some of these results are doubtful; see the notes after them."], "host": {"name": "TiC", "structure": "rock salt", "space_group": "Fm-3m (225)", "r²SCAN lattice constants, Å": [4.328, 4.328, 4.328], "r²SCAN bulk modulus, GPa": 263, "supercell": "128 sites, at least 12.24 Å from their images", "formation energy, eV per atom": {"r²SCAN": -1.04, "PBEsol": -0.93, "RPBE": -0.88, "optB86b-vdW": -0.97}, "r²SCAN mean Bader charges, e": {"Ti": 1.79, "C": -1.79}, "r²SCAN chemical potentials, in eV from the pure elements'": {"Ti-rich (where C vacancies cost nothing)": {"Ti": -1.29, "C": -0.8}, "C-rich": {"Ti": -2.09, "C": 0.0}}}, "values": {"migration barrier, eV": {"r²SCAN": 5.24, "PBEsol": 5.45, "RPBE": 4.79, "optB86b-vdW": 5.17}, "vacancy's formation energy, eV": {"against pure Ti": {"r²SCAN": 6.41, "PBEsol": 5.8, "RPBE": 5.31, "optB86b-vdW": 6.28}, "Ti-rich (where C vacancies cost nothing)": {"r²SCAN": 5.12, "PBEsol": 4.61, "RPBE": 4.05, "optB86b-vdW": 5.2}, "C-rich": {"r²SCAN": 4.32, "PBEsol": 3.94, "RPBE": 3.55, "optB86b-vdW": 4.34}}, "activation energy with equilibrium vacancies, eV": {"Ti-rich (where C vacancies cost nothing)": {"r²SCAN": 8.53, "PBEsol": 8.39, "RPBE": 7.39, "optB86b-vdW": 8.49}, "C-rich": {"r²SCAN": 7.73, "PBEsol": 7.72, "RPBE": 6.89, "optB86b-vdW": 7.63}}, "the lone vacancy": "It rebuilds itself, which gains 3.09 eV in r²SCAN with the quicker settings. Empty or shared sites: Ti, C, C. An atom of C lies off the sites, 1.49 Å from an atom of C. An atom of C lies off the sites, 1.49 Å from an atom of C.", "binding energy of the lowest pair, eV": {"r²SCAN": 1.83, "PBEsol": 1.67, "RPBE": 1.45, "optB86b-vdW": 1.89}, "activation energy at a fixed concentration of vacancies, eV": {"r²SCAN": 3.41, "PBEsol": 3.78, "RPBE": 3.34, "optB86b-vdW": 3.28}, "the path's highest hop that moves the guest": {"in which": "the guest moves 1.99 Å, an atom of C moves 1.85 Å and an atom of C moves 1.85 Å", "its top over the lowest pair, eV": {"r²SCAN": 4.71, "PBEsol": 4.91, "RPBE": 4.15, "optB86b-vdW": 4.74}}, "directions": "That barrier is for travel in all three dimensions.", "agreement": "r²SCAN, PBEsol, RPBE and optB86b-vdW put the migration barrier from 4.79 to 5.45 eV, a spread of 13% of r²SCAN's value."}, "rates": {"about": "Each is log₁₀ of a rate in s⁻¹, as ν exp(−E/kT) with that functional's energy. ν is 6.4 THz, the frequency in a sine-shaped well of the limiting hop's r²SCAN height, length and mass. That leaves out the entropy and the number of equivalent hops, which can add two or more decades, and an error of 0.1 eV is 0.75 decades at 400 °C.", "one pair's passages over the highest saddle": {"100 °C": {"r²SCAN": -58.0, "PBEsol": -60.8, "RPBE": -51.9, "optB86b-vdW": -57.0}, "400 °C": {"r²SCAN": -26.4, "PBEsol": -28.0, "RPBE": -23.1, "optB86b-vdW": -25.9}, "800 °C": {"r²SCAN": -11.8, "PBEsol": -12.8, "RPBE": -9.7, "optB86b-vdW": -11.5}}}, "the lowest form, in r²SCAN": {"form": "The guest is on a site of Ti, 0.14 Å from its centre. Empty or shared sites: C (2.3 Å from the guest), C (2.3 Å from the guest), Ti (3.2 Å from the guest). An atom of C (3.6 Å from the guest) lies off the sites, 1.51 Å from an atom of C. An atom of C (3.7 Å from the guest) lies off the sites, 1.46 Å from an atom of C.", "guest's nearest atoms' distances, Å": {"C": [2.13, 2.13, 2.19, 2.2]}, "guest's Bader charge, e": 0.86, "guest's Bader volume, Å³": 3.2, "guest's moment, μB": 0.0, "relaxation volume, Å³": -0.2, "atoms around the guest (x y z from it, Å)": "C 0.00 -2.12 0.12; C 0.00 0.12 -2.12; C 2.18 0.15 0.15; C -2.19 0.15 0.15; Ti 0.00 -2.04 -2.03; Ti 2.12 -2.04 0.12; Ti -2.13 0.11 -2.04; Ti 2.13 0.11 -2.04; Ti -2.13 -2.05 0.12; Ti 0.00 2.24 -2.19; Ti -0.01 -2.20 2.24; Ti 2.23 0.10 2.26; Ti -2.26 0.10 2.23; Ti 2.27 2.23 0.11; Ti -2.27 2.25 0.08"}, "the highest saddle, in r²SCAN": {"on a hop in which": "an atom of Ti moves 1.67 Å", "guest's nearest atoms' distances, Å": {"C": [1.86, 1.88, 1.91, 1.96]}, "guest's Bader charge, e": 0.81, "guest's Bader volume, Å³": 2.5, "guest's moment, μB": 0.0, "relaxation volume, Å³": 6.8, "atoms around the guest (x y z from it, Å)": "C 1.26 -0.64 1.21; C -1.83 0.02 0.45; C 0.48 0.02 -1.85; C 0.62 -1.76 0.58; Ti -1.72 0.00 -1.76; Ti 1.79 1.57 0.98; Ti -1.71 -2.12 0.46; Ti 0.49 -2.12 -1.75; Ti -1.81 2.13 0.39; Ti 0.42 2.14 -1.87; Ti -1.80 -0.02 2.56; Ti 2.59 -0.02 -1.85; C -1.68 2.14 -1.72; C -1.67 -2.16 -1.70"}, "path": {"about": "Energies here are r²SCAN's with the quicker settings, over form A, which is the lowest with the final ones. These hops can be repeated without end, and each round advances the guest by 1.53 Å along [1 0 -1] on average.", "forms": {"A": {"energy, eV": 0.0, "form": "The guest is on a site of Ti, 0.14 Å from its centre. Empty or shared sites: C (2.3 Å from the guest), C (2.3 Å from the guest), Ti (3.2 Å from the guest). An atom of C (3.6 Å from the guest) lies off the sites, 1.51 Å from an atom of C. An atom of C (3.7 Å from the guest) lies off the sites, 1.46 Å from an atom of C."}, "B": {"energy, eV": 1.31, "form": "The guest is on a site of Ti, 0.1 Å from its centre. Empty or shared sites: C (2.3 Å from the guest), Ti (3.1 Å from the guest). An atom of C (3.2 Å from the guest) lies off the sites, 1.45 Å from an atom of C."}, "C": {"energy, eV": 2.07, "form": "The guest is on a site of Ti, 0.41 Å from its centre. Empty or shared sites: C (2.4 Å from the guest), C (2.4 Å from the guest), Ti (3.1 Å from the guest). An atom of C (2.0 Å from the guest) lies off the sites, 1.38 Å from an atom of C. An atom of C (3.1 Å from the guest) lies off the sites, 1.46 Å from an atom of C."}, "D": {"energy, eV": 2.91, "form": "The guest is on a site of Ti, 0.34 Å from its centre. Empty or shared sites: C (1.9 Å from the guest), C (2.2 Å from the guest), C (2.4 Å from the guest), Ti (3.0 Å from the guest). An atom of C (1.9 Å from the guest) lies off the sites, 1.39 Å from an atom of C. An atom of C (2.0 Å from the guest) lies off the sites, 1.52 Å from an atom of C. An atom of C (3.5 Å from the guest) lies off the sites, 1.34 Å from an atom of C."}, "E": {"energy, eV": 4.01, "form": "The guest is on a site of Ti, 0.4 Å from its centre. Empty or shared sites: C (2.0 Å from the guest), C (2.4 Å from the guest), C (2.4 Å from the guest), Ti (3.1 Å from the guest). An atom of C (1.9 Å from the guest) lies off the sites, 1.39 Å from an atom of C. An atom of C (3.3 Å from the guest) lies off the sites, 1.4 Å from an atom of C. An atom of C (3.4 Å from the guest) lies off the sites, 1.49 Å from an atom of C."}, "F": {"energy, eV": 4.56, "form": "The guest is on a site of Ti, 0.62 Å from its centre. Empty or shared sites: C (2.2 Å from the guest), C (2.6 Å from the guest), C (2.6 Å from the guest), Ti (3.4 Å from the guest), Ti (3.4 Å from the guest). An atom of C (1.9 Å from the guest) lies off the sites, 1.43 Å from an atom of C. An atom of Ti (2.7 Å from the guest) lies off the sites, 1.92 Å from an atom of C. An atom of C (3.4 Å from the guest) lies off the sites, 1.43 Å from an atom of C. An atom of C (3.4 Å from the guest) lies off the sites, 1.43 Å from an atom of C."}, "G": {"energy, eV": 1.34, "form": "The guest is on a site of Ti, 0.12 Å from its centre. Empty or shared sites: C (2.3 Å from the guest), Ti (3.2 Å from the guest), C (3.8 Å from the guest). An atom of C (2.4 Å from the guest) lies off the sites, 1.37 Å from an atom of C. An atom of C (3.4 Å from the guest) lies off the sites, 1.48 Å from an atom of C."}, "H": {"energy, eV": 1.13, "form": "The guest is on a site of Ti, 0.07 Å from its centre. Empty or shared sites: C (2.2 Å from the guest), Ti (3.1 Å from the guest), C (3.8 Å from the guest). An atom of C (3.2 Å from the guest) lies off the sites, 1.44 Å from an atom of C. An atom of C (3.6 Å from the guest) lies off the sites, 1.47 Å from an atom of C."}, "I": {"energy, eV": 1.97, "form": "The guest is on a site of Ti, 0.16 Å from its centre. Empty or shared sites: C (2.3 Å from the guest), Ti (3.2 Å from the guest), C (3.9 Å from the guest). An atom of C (2.1 Å from the guest) lies off the sites, 1.39 Å from an atom of C. An atom of C (4.2 Å from the guest) lies off the sites, 1.47 Å from an atom of C."}, "J": {"energy, eV": 2.75, "form": "The guest is on a site of Ti, 0.24 Å from its centre. Empty or shared sites: C (2.3 Å from the guest), Ti (3.3 Å from the guest), C (3.9 Å from the guest), C (4.0 Å from the guest). An atom of C (2.1 Å from the guest) lies off the sites, 1.41 Å from an atom of C. An atom of C (2.9 Å from the guest) lies off the sites, 1.51 Å from an atom of C. An atom of C (4.2 Å from the guest) lies off the sites, 1.48 Å from an atom of C."}, "K": {"energy, eV": 0.93, "form": "The guest is on a site of Ti, 0.13 Å from its centre. Empty or shared sites: Ti (3.2 Å from the guest), C (3.9 Å from the guest), C (3.9 Å from the guest). An atom of C (2.4 Å from the guest) lies off the sites, 1.48 Å from an atom of C. An atom of C (3.9 Å from the guest) lies off the sites, 1.49 Å from an atom of C."}, "L": {"energy, eV": 1.58, "form": "The guest is on a site of Ti, 0.32 Å from its centre. Empty or shared sites: Ti (3.4 Å from the guest), C (4.0 Å from the guest), C (5.1 Å from the guest). An atom of C (2.0 Å from the guest) lies off the sites, 1.34 Å from an atom of C. An atom of C (4.4 Å from the guest) lies off the sites, 1.41 Å from an atom of C."}, "M": {"energy, eV": 1.69, "form": "The guest is on a site of Ti, 0.26 Å from its centre. Empty or shared sites: Ti (3.3 Å from the guest), C (4.0 Å from the guest), C (5.1 Å from the guest). An atom of C (2.1 Å from the guest) lies off the sites, 1.36 Å from an atom of C. An atom of C (3.7 Å from the guest) lies off the sites, 1.46 Å from an atom of C."}, "N": {"energy, eV": 1.51, "form": "The guest is on a site of Ti, 0.46 Å from its centre. Empty or shared sites: Ti (3.5 Å from the guest), C (4.2 Å from the guest), C (5.2 Å from the guest). An atom of C (1.9 Å from the guest) lies off the sites, 1.47 Å from an atom of C. An atom of C (3.7 Å from the guest) lies off the sites, 1.48 Å from an atom of C."}, "O": {"energy, eV": 2.21, "form": "The guest is on a site of Ti, 0.52 Å from its centre. Empty or shared sites: C (2.4 Å from the guest), Ti (3.3 Å from the guest), C (4.1 Å from the guest), C (5.1 Å from the guest). An atom of C (1.9 Å from the guest) lies off the sites, 1.42 Å from an atom of C. An atom of C (2.3 Å from the guest) lies off the sites, 1.43 Å from an atom of C. An atom of C (3.6 Å from the guest) lies off the sites, 1.47 Å from an atom of C."}, "P": {"energy, eV": 2.56, "form": "The guest is on a site of Ti, 0.51 Å from its centre. Empty or shared sites: C (2.4 Å from the guest), Ti (3.2 Å from the guest), C (4.0 Å from the guest), C (5.1 Å from the guest). An atom of C (1.9 Å from the guest) lies off the sites, 1.43 Å from an atom of C. An atom of C (2.5 Å from the guest) lies off the sites, 1.44 Å from an atom of C. An atom of C (4.0 Å from the guest) lies off the sites, 1.43 Å from an atom of C."}, "Q": {"energy, eV": 3.08, "form": "The guest is on a site of Ti, 0.52 Å from its centre. Empty or shared sites: C (2.5 Å from the guest), Ti (3.2 Å from the guest), C (4.0 Å from the guest), C (5.1 Å from the guest). An atom of C (1.9 Å from the guest) lies off the sites, 1.43 Å from an atom of C. An atom of C (2.3 Å from the guest) lies off the sites, 1.46 Å from an atom of C. An atom of C (3.5 Å from the guest) lies off the sites, 1.41 Å from an atom of C."}, "R": {"energy, eV": 1.51, "form": "The guest is on a site of Ti, 0.52 Å from its centre. Empty or shared sites: C (2.0 Å from the guest), C (2.4 Å from the guest), Ti (3.2 Å from the guest), C (5.1 Å from the guest). An atom of C (1.9 Å from the guest) lies off the sites, 1.42 Å from an atom of C. An atom of C (2.8 Å from the guest) lies off the sites, 1.48 Å from an atom of C. An atom of C (3.6 Å from the guest) lies off the sites, 1.48 Å from an atom of C."}, "S": {"energy, eV": 1.11, "form": "The guest is on a site of Ti, 0.59 Å from its centre. Empty or shared sites: C (1.8 Å from the guest), Ti (2.5 Å from the guest), C (2.6 Å from the guest), C (4.4 Å from the guest). An atom of C (1.9 Å from the guest) lies off the sites, 1.43 Å from an atom of C. An atom of C (2.3 Å from the guest) lies off the sites, 1.47 Å from an atom of C. An atom of C (3.0 Å from the guest) lies off the sites, 1.5 Å from an atom of C."}, "T": {"energy, eV": 1.11, "form": "The guest is on a site of Ti, 0.63 Å from its centre. Empty or shared sites: C (1.7 Å from the guest), Ti (2.5 Å from the guest), C (2.7 Å from the guest), C (4.4 Å from the guest). An atom of C (1.9 Å from the guest) lies off the sites, 1.42 Å from an atom of C. An atom of C (2.4 Å from the guest) lies off the sites, 1.47 Å from an atom of C. An atom of C (2.9 Å from the guest) lies off the sites, 1.5 Å from an atom of C."}}, "hops": [{"from": "A", "to": "B", "in which": "an atom of C moves 2.64 Å", "top, eV": 1.94}, {"from": "B", "to": "C", "in which": "an atom of C moves 1.87 Å", "top, eV": 3.83}, {"from": "C", "to": "D", "in which": "an atom of C moves 2.23 Å", "top, eV": 4.9}, {"from": "D", "to": "E", "in which": "an atom of C moves 2.01 Å", "top, eV": 4.4}, {"from": "E", "to": "F", "in which": "an atom of Ti moves 1.67 Å", "top, eV": 5.14}, {"from": "F", "to": "E", "in which": "an atom of Ti moves 1.67 Å", "top, eV": 5.14}, {"from": "E", "to": "D", "in which": "an atom of C moves 2.01 Å", "top, eV": 4.4}, {"from": "D", "to": "C", "in which": "an atom of C moves 2.23 Å", "top, eV": 4.9}, {"from": "C", "to": "B", "in which": "an atom of C moves 1.87 Å", "top, eV": 3.83}, {"from": "B", "to": "A", "in which": "an atom of C moves 2.64 Å", "top, eV": 1.94}, {"from": "A", "to": "G", "in which": "an atom of C moves 1.94 Å, an atom of C moves 1.71 Å and an atom of C moves 1.12 Å", "top, eV": 2.82}, {"from": "G", "to": "H", "in which": "an atom of C moves 1.05 Å", "top, eV": 1.53}, {"from": "H", "to": "I", "in which": "an atom of C moves 1.59 Å", "top, eV": 2.44}, {"from": "I", "to": "J", "in which": "an atom of C moves 1.2 Å", "top, eV": 2.85}, {"from": "J", "to": "K", "in which": "an atom of C moves 1.39 Å", "top, eV": 3.33}, {"from": "K", "to": "L", "in which": "an atom of C moves 2.71 Å", "top, eV": 3.3}, {"from": "L", "to": "M", "in which": "an atom of C moves 0.96 Å", "top, eV": 2.03}, {"from": "M", "to": "N", "in which": "an atom of C moves 0.5 Å and an atom of C moves 0.49 Å", "top, eV": 1.81}, {"from": "N", "to": "O", "in which": "an atom of C moves 2.07 Å and an atom of C moves 1.09 Å", "top, eV": 4.63}, {"from": "O", "to": "P", "in which": "an atom of C moves 1.18 Å", "top, eV": 2.86}, {"from": "P", "to": "Q", "in which": "an atom of C moves 1.1 Å and an atom of C moves 0.98 Å", "top, eV": 3.24}, {"from": "Q", "to": "R", "in which": "an atom of C moves 2.55 Å", "top, eV": 4.18}, {"from": "R", "to": "S", "in which": "an atom of C moves 1.82 Å", "top, eV": 2.62}, {"from": "S", "to": "T", "in which": "an atom of C moves 1.06 Å and an atom of C moves 1.05 Å", "top, eV": 2.59}, {"from": "T", "to": "T", "in which": "the guest moves 1.99 Å, an atom of C moves 1.85 Å and an atom of C moves 1.85 Å", "top, eV": 4.67}, {"from": "T", "to": "S", "in which": "an atom of C moves 1.06 Å and an atom of C moves 1.05 Å", "top, eV": 2.59}, {"from": "S", "to": "R", "in which": "an atom of C moves 1.82 Å", "top, eV": 2.62}, {"from": "R", "to": "Q", "in which": "an atom of C moves 2.55 Å", "top, eV": 4.18}, {"from": "Q", "to": "P", "in which": "an atom of C moves 1.1 Å and an atom of C moves 0.98 Å", "top, eV": 3.24}, {"from": "P", "to": "O", "in which": "an atom of C moves 1.18 Å", "top, eV": 2.86}, {"from": "O", "to": "N", "in which": "an atom of C moves 2.07 Å and an atom of C moves 1.09 Å", "top, eV": 4.63}, {"from": "N", "to": "M", "in which": "an atom of C moves 0.5 Å and an atom of C moves 0.49 Å", "top, eV": 1.81}, {"from": "M", "to": "L", "in which": "an atom of C moves 0.96 Å", "top, eV": 2.03}, {"from": "L", "to": "K", "in which": "an atom of C moves 2.71 Å", "top, eV": 3.3}, {"from": "K", "to": "J", "in which": "an atom of C moves 1.39 Å", "top, eV": 3.33}, {"from": "J", "to": "I", "in which": "an atom of C moves 1.2 Å", "top, eV": 2.85}, {"from": "I", "to": "H", "in which": "an atom of C moves 1.59 Å", "top, eV": 2.44}, {"from": "H", "to": "G", "in which": "an atom of C moves 1.05 Å", "top, eV": 1.53}, {"from": "G", "to": "A", "in which": "an atom of C moves 1.94 Å, an atom of C moves 1.71 Å and an atom of C moves 1.12 Å", "top, eV": 2.82}]}, "notes_on_the_results": {"doubts": ["The search stopped with hops still untried that might give a lower path."]}, "run_times": ["r²SCAN relaxation of the perfect supercell, in our DFT code (128 atoms): 61 s on 16 vCPUs (AMD EPYC).", "r²SCAN single points at the full cutoff, on the fine mesh with a search for lower electronic states, and on the coarse mesh, in our DFT code, 3 runs (127 to 128 atoms): 325 to 950 s each on 32 vCPUs (AMD EPYC, Intel Xeon).", "single points in PBEsol, RPBE, optB86b-vdW, in our DFT code, 3 runs (127 to 128 atoms): 92 to 141 s each on 8 vCPUs (AMD EPYC).", "relaxations of a reference crystal or molecule in each functional, in our DFT code, 8 runs (2 to 8 atoms): 4 to 13 s each on 8 vCPUs (AMD EPYC).", "a search for forms and paths with the learned potential PET-OMat-S 1.0, which only proposes structures (127 atoms): 4,389 s on 8 vCPUs (Intel Xeon).", "a stretch of the search for the lowest path, which is many r²SCAN relaxations and elastic bands, in our DFT code, 10 runs (127 atoms): 2,547 to 5,650 s each on 16 vCPUs (AMD EPYC, Intel Xeon).", "a search for forms and paths with the learned potential PET-MAD-S 1.6, which only proposes structures (127 atoms): 8,965 s on 8 vCPUs (Intel Xeon).", "a stretch of the search for the lowest path, which is many r²SCAN relaxations and elastic bands, in our DFT code (127 atoms): 1,452 s on one H100.", "r²SCAN single points at the full cutoff, on the fine mesh with a search for lower electronic states, and on the coarse mesh, in our DFT code, 5 runs (127 atoms): 32 to 69 s each on one H100.", "single points in PBEsol, RPBE, optB86b-vdW, in our DFT code (127 atoms): 40 s on one H100.", "a search for single sites' forms with the learned potential PET-OMat-S 1.0, which only proposes structures, 2 runs (127 to 128 atoms): 138 to 456 s each on 4 vCPUs (AMD EPYC).", "r²SCAN relaxations of one site, in our DFT code, 2 runs (127 to 128 atoms): 120 to 619 s each on 8 vCPUs (AMD EPYC)."]}